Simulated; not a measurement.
{"formula": "Zr4ZnSn", "space_group": "P4/mcc", "property": "plasma frequency and Fermi velocity", "method": {"name": "r²SCAN", "program": "The DFT code and BoltzTraP2 26.3.1", "known_error": "In our tests on 28 metals, its plasma frequencies missed the measured ones by 13% in the median and were mostly too high, most of all in the magnets Fe and FeSn, at 1.7 and 2.6 times the measured."}, "notes": ["BoltzTraP2 interpolated the bands from 3570 irreducible k-points. The sums over the Fermi surface are at 300 K, without spin–orbit coupling. The plasma frequency is Drude's, unscreened. All electrons are taken to have one mean free path λ, which isn't calculated. Correlations that make electrons heavier are left out."], "structure": {"cell": {"a": 6.779, "c": 5.626}, "sites": [["Zr", "8m", 0.1428, 0.3397, 0], ["Zn", "2a", 0, 0, 0.25], ["Sn", "2c", 0.5, 0.5, 0.25]], "relaxed_in": "r²SCAN", "starting_structure": "a calculated one from the Alexandria database"}, "values": {"plasma_frequency_eV": 2.84, "rms_fermi_velocity_1e5_m_per_s": 2.59, "resistivity_times_mean_free_path_1e-16_ohm_m2": 17.0, "lowest_plasma_frequency_eV": 2.6, "highest_plasma_frequency_eV": 3.28, "resistivity_times_mean_free_path_along_best_axis_1e-16_ohm_m2": 13.9, "resistivity_times_mean_free_path_along_worst_axis_1e-16_ohm_m2": 19.1}, "ground_state": {"method": "r²SCAN", "program": "dft", "energy_above_hull_meV_per_atom": 68, "magnetic_order": "none"}, "notes_on_the_results": {"notes": ["The plasma frequency is 2.60 eV in the ab plane and 3.28 along c, with a root mean square of 2.84. On their own k-mesh, these sums have 0.99 states per eV and atom at the Fermi level.", "The resistivity times λ is 19.1 × 10⁻¹⁶ Ω m² in the ab plane and 13.9 along c, with a harmonic mean of 17.0."]}, "run_times": {"this_property": ["r²SCAN single point with band energies (12 atoms, 160 k-points, bands at 42 k-points): 38 s on 4 vCPUs (Intel Xeon).", "r²SCAN single point with band energies, 12 runs (12 atoms, 160 k-points): from 11 s (bands at 90 k-points) to 75 s (bands at 320 k-points) on 16 vCPUs, summing to 6.7 min.", "BoltzTraP2, band interpolation and Boltzmann transport, 5 runs (12 atoms, 10 bands): from 3 s (90 irreducible k-points) to 13 s (1,320 irreducible k-points) on 4 vCPUs (Intel Xeon), summing to 27 s.", "BoltzTraP2, band interpolation and Boltzmann transport (12 atoms, 10 bands, 3,570 irreducible k-points): 77 s on 32 vCPUs (Intel Xeon).", "Together these used 2.5 vCPU-hours."]}}